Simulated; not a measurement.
{"stack_from_the_bottom_up": "Ti(0001) | Mo(110), with about 50% of the two first planes' atoms exchanged", "subject": "The electrical resistance and the adhesion of a join of two conductors whose first planes are mixed, as at the floor of a via in a chip's wiring.", "series": ["Joins of Ti(0001) and Mo(110) (what changes is the share of the two first planes' atoms that have changed places)"], "method": {"structure": "Plane-wave PAW r²SCAN in our DFT code, at 0 K, with a smooth cutoff centred on 450 eV and no spin–orbit coupling. The slab has 146 atoms and 105 Å², with vacuum beyond it and a dipole correction. Its crystals share one plane lattice, at which each bulk was relaxed along the normal. Each lead's outer planes keep that bulk's spacing, and the upper ones move as one block. The rest was relaxed with 8 k-points in the plane and 0.2 eV of Gaussian smearing, with spin. The candidate forms were ranked without spin, and only the lowest few were tried with it.", "search": "The learned potentials PET-MAD-XS and PET-MAD proposed forms, in 450 relaxations and short anneals. Those varied each crystal's translation and twin, and the number of each lead's atoms at its face (by whole formula units), which come from or go to its bulk. 2 of 2 independent searches ended within 0.01 J/m² of PET-MAD's lowest. r²SCAN relaxed 3 forms, and in the lowest 8 pairs of atoms were exchanged at random between the two first planes, of 15 and 15 atoms. That was done three times, and the lowest after relaxation is given. The mixing is imposed, and needn't be stable. The faces, their orientation and the repeat were chosen.", "resistance": "Landauer transmission at zero bias between two semi-infinite perfect crystals, from plane-wave PAW DFT in our DFT code, in r²SCAN, PBEsol and LDA, all on one structure. The junction's potential comes from a slab of 291 atoms, with about 15 Å or more of each crystal, k-points that span 38 Å or more, a Gaussian smearing of 0.1 eV and no search for lower electronic states. Each crystal's potential comes from a bulk run of its own. The plane waves fade out smoothly around 450 eV in r²SCAN, 330 eV in PBEsol and 450 eV in LDA. The conductance per area, G, is averaged over the electrons' energies at 300 K, with the atoms at rest, and is summed over 50 inequivalent k-points in r²SCAN, on a fixed mesh of 12×8. With G₁ and G₂ the perfect crystals' ballistic conductances, the specific resistance is 1/G − (1/G₁ + 1/G₂)/2, a formula that takes the arriving electrons' directions to be randomised. G is both spins' sum, as if they mixed freely in the crystals. 1 fΩ m² is 10⁻¹⁵ Ω m².", "adhesion": "The work of adhesion parts two materials. A bare lead is left with a perfect, pure face, for which any atoms come from or go to its bulk. So it includes the energy of unmixing. Each half keeps the stack's plane lattice, and was shaken and relaxed by r²SCAN, with no search for reconstructions. The energies are single points with 18 k-points and 0.15 eV of smearing, extrapolated to none, each with a search for lower electronic states, which tries other magnetic orders in r²SCAN only. PBEsol and RPBE use r²SCAN's structures, scaled evenly to their own mean volume of the two leads."}, "checks_and_errors": {"resistance": "This method missed its lab check. On sharp joins of 27 pairs of elemental metals, the main method differed from the resistances measured in cold, mostly sputtered multilayers by a factor of 1.8 on average, with 16 too high, and several off by over threefold. A magnet counted by a quarter of the sum of its two spins' resistances. Without the 4 pairs that mix most in those samples the mean factor was 1.6. Where two pairs' measurements differ by over 75%, it ordered them rightly 83% of the time. Through a layer of h-BN it was many orders of magnitude under the one measurement, whose transferred sheet may not have been in clean contact. We found no usable measurement for a conducting liner, a residue or a compound's join. As a second code, SIESTA with TBtrans repeated 88 of our smaller junctions in PBEsol, on the same structures and by the same formula. Of those, 53 had a liner or residue, and 81 were drawn at random. It gave no result on 2 more. It hadn't finished 2 more. Our DFT code's whole resistance differed from SIESTA's by a median 1.9%, and by at most 17%.", "adhesion": "Works of adhesion missed our lab check, on 12 similar pairs, nearly all with Cu. Clean cells at 0 K differed from the measurements, most of which were made hot, by 99% of their size on average (10 too high).", "our_tests_of_these_stacks": "In 12 stacks, longer leads with refined k-points moved the resistance by under 4%, but by 9% through graphene. In eight, denser k-points moved the work by under 1%. The other samples show how much the arrangement matters.", "limits": "Each arrangement is one small periodic patch. A small repeat has no widely spaced misfit dislocations, and fixes the crystals' orientation and strain."}, "layers_in_r²SCAN": {"lower Ti": {"crystal": "hcp", "surface_cells": 14, "principal_strains_in_the_plane_percent": [0.7, -0.3], "strain_along_the_normal_percent": -0.2}, "upper Mo": {"crystal": "bcc", "surface_cells": 15, "principal_strains_in_the_plane_percent": [0.3, -0.7], "strain_along_the_normal_percent": 0.2, "least_angle_between_its_closest_rows_and_those_of_the_crystal_below_deg": 0}, "atoms_added_to_the_lower_and_the_upper_lead's_perfect_face": [1, 0]}, "resistance": {"by_method": {"r²SCAN": {"specific_resistance_fOhm_m2": 2.36, "conductance_per_fOhm_m2": 0.2841, "perfect_crystal's_ballistic_conductance_per_fOhm_m2": {"lower Ti": 0.69, "upper Mo": 1.15}, "percent_of_channels_reflected": {"lower Ti": 58.9, "upper Mo": 75.3}, "percent_that_must_reflect_for_want_of_a_channel_at_the_same_wavevector_of_this_cell": {"lower Ti": 2.0, "upper Mo": 41.0}, "specific_resistance_by_spin_fOhm_m2": {"up": 4.64, "down": 4.81}, "change_in_the_resistance_on_every_other_k_point_percent": -1.6}, "PBEsol": {"specific_resistance_fOhm_m2": 2.16, "conductance_per_fOhm_m2": 0.3049, "perfect_crystal's_ballistic_conductance_per_fOhm_m2": {"lower Ti": 0.716, "upper Mo": 1.2}, "percent_of_channels_reflected": {"lower Ti": 57.4, "upper Mo": 74.6}, "percent_that_must_reflect_for_want_of_a_channel_at_the_same_wavevector_of_this_cell": {"lower Ti": 3.0, "upper Mo": 42.0}, "specific_resistance_by_spin_fOhm_m2": {"up": 4.33, "down": 4.33}, "change_in_the_resistance_on_every_other_k_point_percent": -1.0}, "LDA": {"specific_resistance_fOhm_m2": 2.14, "conductance_per_fOhm_m2": 0.3089, "perfect_crystal's_ballistic_conductance_per_fOhm_m2": {"lower Ti": 0.724, "upper Mo": 1.22}, "percent_of_channels_reflected": {"lower Ti": 57.3, "upper Mo": 74.6}, "percent_that_must_reflect_for_want_of_a_channel_at_the_same_wavevector_of_this_cell": {"lower Ti": 3.0, "upper Mo": 42.0}, "specific_resistance_by_spin_fOhm_m2": {"up": 4.26, "down": 4.26}, "change_in_the_resistance_on_every_other_k_point_percent": -0.9}}, "range_across_methods_as_percent_of_their_mean": 10.2, "what_it_adds_to_a_via_of_10_by_10_nm_in_r²SCAN_ohm": 23.6, "specific_resistance_if_the_join_scattered_every_electron_at_random_from_r²SCAN's_leads_fOhm_m2": 1.16, "spin": "r²SCAN's resistance is with spin, and with moments of up to 0.6 μB at or near the join. Without spin the same structure has 2.34 fΩ m² (within 1%). PBEsol and LDA lost those moments, which may be an artefact of r²SCAN, so the value without spin is the one to compare across methods.", "r²SCAN_without_spin": {"specific_resistance_fOhm_m2": 2.34, "conductance_per_fOhm_m2": 0.2854, "perfect_crystal's_ballistic_conductance_per_fOhm_m2": {"lower Ti": 0.69, "upper Mo": 1.15}, "percent_of_channels_reflected": {"lower Ti": 58.7, "upper Mo": 75.2}, "percent_that_must_reflect_for_want_of_a_channel_at_the_same_wavevector_of_this_cell": {"lower Ti": 2.0, "upper Mo": 41.0}, "change_in_the_resistance_on_every_other_k_point_percent": -1.9, "doubts": ["Some of these results are doubtful; see the notes after them."], "notes_on_the_results": {"doubts": ["In r²SCAN: a crystal's potential in the slab strays from its bulk's by over 0.15 eV somewhere, so the slab may be too short."]}}}, "adhesion": {"lower Ti | upper Mo": {"work_of_adhesion_J_m2": {"r²SCAN": 5.29, "PBEsol": 5.7, "RPBE": 4.71}, "work_functions_of_the_parted_faces_in_r²SCAN_eV": {"lower half": 4.02, "upper half": 4.55}}}, "other_samples": [{"r²SCAN_energy_over_the_given_form_J_m2": 0.008, "r²SCAN_specific_resistance_fOhm_m2": 2.28, "doubts": ["Some of these results are doubtful; see the notes after them."], "notes_on_the_results": {"doubts": ["In r²SCAN: a crystal's potential in the slab strays from its bulk's by over 0.15 eV somewhere, so the slab may be too short."]}}, {"r²SCAN_energy_over_the_given_form_J_m2": 0.033, "r²SCAN_specific_resistance_fOhm_m2": 2.25, "doubts": ["Some of these results are doubtful; see the notes after them."], "notes_on_the_results": {"doubts": ["In r²SCAN: a crystal's potential in the slab strays from its bulk's by over 0.15 eV somewhere, so the slab may be too short."]}}], "with_copper_for_comparison": {"Ti(0001) | Cu(111)": {"specific_resistance_fOhm_m2": {"r²SCAN": 4.8, "PBEsol": 4.22, "LAK": 5.12}, "work_of_adhesion_J_m2": {"r²SCAN": 3.36, "PBEsol": 3.66, "RPBE": 2.77}}, "Cu(111) | Mo(110)": {"specific_resistance_fOhm_m2": {"r²SCAN": 1.46, "PBEsol": 1.39, "LAK": 1.53}, "work_of_adhesion_J_m2": {"r²SCAN": 3.58, "PBEsol": 3.82, "RPBE": 2.85}}}, "bonds_and_charges_in_r²SCAN": {"lower Ti | upper Mo": {"pairs_of_the_two_materials": {"Ti-Mo": {"shortest_A": 2.62, "within_3.48_A": {"per_nm2": 138.2, "mean_A": 2.92}}}, "atoms_at_the_interface": {"lower Ti": {"Ti": {"atoms": 15, "mean_hirshfeld_moment_muB": 0.1}}, "upper Mo": {"Mo": {"atoms": 15, "mean_hirshfeld_moment_muB": 0.0}}}}, "the leads' deeper relaxed planes": {"lower Ti": {"Ti": {"atoms": 28, "mean_hirshfeld_moment_muB": 0.01}}, "upper Mo": {"Mo": {"atoms": 30, "mean_hirshfeld_moment_muB": 0.0}}}}, "notes": ["In r²SCAN, PBEsol and LDA: a crystal's potential in the slab strays from its bulk's by over 0.15 eV somewhere, so the slab may be too short.", "In PBEsol and LDA: some or all of the moments that the run started with faded.", "The largest moment between the leads is 0.6 μB in r²SCAN, 0.0 μB in PBEsol and 0.0 μB in LDA.", "r²SCAN found moments of up to 1.6 μB in the stack and 1.5 μB in the lower half, counting the slab's far faces.", "PBEsol found moments of up to 0.8 μB in the stack and 0.8 μB in the lower half, counting the slab's far faces.", "RPBE found moments of up to 1.2 μB in the stack and 1.1 μB in the lower half, counting the slab's far faces."], "structure": {"about": "The relaxed slab. Its first 28 atoms and its next 30 are perfect crystal, which the lower and the upper lead continue.", "cell_A": [[7.7425, 0.0, 0.0], [0.0, 13.5482, 0.0], [0.0, 0.0, 34.0]], "atoms_A": [["Ti", 0.008, -0.005, 8.816], ["Ti", 0.561, 2.898, 8.816], ["Ti", 1.114, 5.801, 8.816], ["Ti", 1.667, 8.704, 8.816], ["Ti", 2.22, 11.608, 8.816], ["Ti", 2.773, 0.963, 8.816], ["Ti", 3.326, 3.866, 8.816], ["Ti", 3.879, 6.769, 8.816], ["Ti", 4.432, 9.672, 8.816], ["Ti", 4.985, 12.575, 8.816], ["Ti", 5.538, 1.93, 8.816], ["Ti", 6.091, 4.834, 8.816], ["Ti", 6.644, 7.737, 8.816], ["Ti", 7.197, 10.64, 8.816], ["Ti", 0.545, 11.94, 6.5], ["Ti", 1.098, 1.295, 6.5], ["Ti", 1.651, 4.199, 6.5], ["Ti", 2.204, 7.102, 6.5], ["Ti", 2.757, 10.005, 6.5], ["Ti", 3.31, 12.908, 6.5], ["Ti", 3.863, 2.263, 6.5], ["Ti", 4.416, 5.166, 6.5], ["Ti", 4.97, 8.07, 6.5], ["Ti", 5.523, 10.973, 6.5], ["Ti", 6.076, 0.328, 6.5], ["Ti", 6.629, 3.231, 6.5], ["Ti", 7.182, 6.134, 6.5], ["Ti", 7.735, 9.037, 6.5], ["Mo", 1.685, 1.896, 24.781], ["Mo", 4.266, 2.799, 24.781], ["Mo", 6.847, 3.703, 24.781], ["Mo", 1.685, 4.606, 24.781], ["Mo", 4.266, 5.509, 24.781], ["Mo", 6.847, 6.412, 24.781], ["Mo", 1.685, 7.316, 24.781], ["Mo", 4.266, 8.219, 24.781], ["Mo", 6.847, 9.122, 24.781], ["Mo", 1.685, 10.025, 24.781], ["Mo", 4.266, 10.928, 24.781], ["Mo", 6.847, 11.832, 24.781], ["Mo", 1.685, 12.735, 24.781], ["Mo", 4.266, 0.09, 24.781], ["Mo", 6.847, 0.993, 24.781], ["Mo", 0.395, 2.799, 27.013], ["Mo", 2.976, 3.703, 27.013], ["Mo", 5.557, 4.606, 27.013], ["Mo", 0.395, 5.509, 27.013], ["Mo", 2.976, 6.412, 27.013], ["Mo", 5.557, 7.316, 27.013], ["Mo", 0.395, 8.219, 27.013], ["Mo", 2.976, 9.122, 27.013], ["Mo", 5.557, 10.025, 27.013], ["Mo", 0.395, 10.928, 27.013], ["Mo", 2.976, 11.832, 27.013], ["Mo", 5.557, 12.735, 27.013], ["Mo", 0.395, 0.09, 27.013], ["Mo", 2.976, 0.993, 27.013], ["Mo", 5.557, 1.896, 27.013], ["Ti", 0.149, 0.023, 13.537], ["Ti", 0.556, 2.875, 13.407], ["Ti", 0.946, 5.712, 13.526], ["Ti", 1.585, 8.652, 13.403], ["Ti", 2.452, 11.641, 13.468], ["Ti", 2.877, 0.931, 13.518], ["Ti", 3.224, 3.813, 13.59], ["Ti", 3.715, 6.787, 13.492], ["Ti", 4.545, 9.688, 13.506], ["Ti", 5.178, 12.623, 13.599], ["Ti", 5.576, 1.931, 13.605], ["Ti", 5.981, 4.819, 13.45], ["Ti", 6.506, 7.671, 13.425], ["Ti", 7.432, 10.718, 13.568], ["Ti", 0.595, 11.967, 11.224], ["Ti", 1.149, 1.288, 11.191], ["Ti", 1.643, 4.217, 11.192], ["Ti", 2.129, 7.067, 11.187], ["Ti", 2.746, 10.0, 11.213], ["Ti", 3.396, 12.926, 11.207], ["Ti", 3.888, 2.299, 11.219], ["Ti", 4.368, 5.178, 11.201], ["Ti", 4.893, 8.046, 11.193], ["Ti", 5.556, 11.016, 11.252], ["Ti", 6.119, 0.369, 11.232], ["Ti", 6.608, 3.237, 11.189], ["Ti", 7.15, 6.117, 11.184], ["Ti", 7.66, 9.058, 11.215], ["Mo", 4.25, 8.273, 15.802], ["Mo", 4.293, 2.795, 15.849], ["Mo", 2.999, 0.944, 18.078], ["Mo", 6.858, 6.411, 15.821], ["Mo", 0.416, 2.827, 18.13], ["Mo", 2.988, 3.711, 18.037], ["Mo", 4.21, 10.956, 15.902], ["Mo", 4.203, 0.161, 15.846], ["Mo", 3.019, 6.414, 18.131], ["Mo", 5.555, 7.299, 18.086], ["Mo", 6.742, 11.823, 15.901], ["Mo", 6.79, 0.897, 15.808], ["Mo", 1.759, 4.583, 15.802], ["Mo", 0.373, 10.952, 18.087], ["Mo", 2.932, 11.803, 18.088], ["Mo", 4.259, 0.104, 20.316], ["Mo", 6.831, 0.979, 20.343], ["Mo", 1.687, 1.898, 20.304], ["Mo", 4.269, 2.817, 20.321], ["Mo", 6.862, 3.7, 20.316], ["Mo", 1.698, 4.61, 20.355], ["Mo", 4.254, 5.511, 20.348], ["Mo", 6.853, 6.412, 20.329], ["Mo", 1.696, 7.309, 20.331], ["Mo", 4.277, 8.226, 20.351], ["Mo", 6.848, 9.117, 20.372], ["Mo", 1.672, 10.015, 20.34], ["Mo", 4.25, 10.932, 20.323], ["Mo", 6.853, 11.824, 20.313], ["Mo", 1.688, 12.738, 20.348], ["Mo", 2.98, 0.994, 22.543], ["Mo", 5.559, 1.893, 22.543], ["Mo", 0.397, 2.802, 22.546], ["Mo", 2.975, 3.695, 22.536], ["Mo", 5.559, 4.605, 22.56], ["Mo", 0.4, 5.506, 22.553], ["Mo", 2.978, 6.412, 22.551], ["Mo", 5.553, 7.31, 22.561], ["Mo", 0.393, 8.22, 22.558], ["Mo", 2.974, 9.124, 22.559], ["Mo", 5.561, 10.027, 22.555], ["Mo", 0.396, 10.933, 22.552], ["Mo", 2.975, 11.836, 22.539], ["Mo", 5.551, 12.732, 22.559], ["Mo", 0.399, 0.094, 22.539], ["Ti", 1.747, 7.198, 15.886], ["Ti", 5.508, 12.69, 18.073], ["Ti", 6.801, 9.073, 15.789], ["Ti", 1.694, 10.07, 15.794], ["Ti", 5.562, 4.676, 18.142], ["Ti", 0.339, 8.264, 18.133], ["Ti", 1.677, 12.77, 15.809], ["Ti", 0.461, 5.491, 18.054], ["Ti", 2.956, 9.104, 18.113], ["Ti", 1.643, 1.97, 15.858], ["Ti", 0.389, 0.149, 18.092], ["Ti", 6.905, 3.695, 15.843], ["Ti", 5.584, 9.924, 18.147], ["Ti", 4.302, 5.485, 15.827], ["Ti", 5.577, 1.922, 18.048]]}, "run_times": ["r²SCAN relaxation of a bulk crystal, in our DFT code, 2 runs (1 to 2 atoms): 4 to 5 s each on 8 vCPUs (AMD EPYC).", "r²SCAN relaxation of the bulk crystals on their common plane lattice, in our DFT code (2 atoms): 37 s on 16 vCPUs (AMD EPYC).", "search for the stack's forms with the learned potentials PET-MAD-XS and PET-MAD, 2 runs (146 atoms): 469 to 527 s each on 16 vCPUs (AMD EPYC).", "r²SCAN relaxation of the stack, in our DFT code, 3 runs (145 to 146 atoms): 257 to 1,471 s each on 32 vCPUs (AMD EPYC, Intel Xeon).", "r²SCAN single point of a strained bulk crystal, in our DFT code (2 atoms): 33 s on 16 vCPUs (AMD EPYC).", "r²SCAN relaxation of the stack, in our DFT code, 6 runs (146 atoms): 44 to 148 s each on one H100.", "r²SCAN single point, in our DFT code, 6 runs (146 atoms): 285 to 439 s each on one H100.", "r²SCAN relaxation of one of the parted halves, in our DFT code, 3 runs (70 to 75 atoms): 106 to 694 s each on 16 vCPUs (AMD EPYC, Intel Xeon, Intel Xeon Platinum 8488C).", "r²SCAN single point, in our DFT code, 3 runs (70 to 75 atoms): 963 to 4,591 s each on 16 vCPUs (AMD EPYC, Intel Xeon).", "PBEsol relaxation of a bulk crystal, in our DFT code (2 atoms): 9 s on 16 vCPUs (AMD EPYC).", "PBEsol relaxation of a bulk crystal, in our DFT code (1 atoms): 6 s on 8 vCPUs (AMD EPYC).", "PBEsol single point, in our DFT code (70 atoms): 5,389 s on 16 vCPUs (AMD EPYC 9755).", "RPBE relaxation of a bulk crystal, in our DFT code (2 atoms): 10 s on 16 vCPUs (AMD EPYC).", "RPBE relaxation of a bulk crystal, in our DFT code (1 atoms): 6 s on 8 vCPUs (AMD EPYC).", "RPBE single point, in our DFT code, 2 runs (70 to 75 atoms): 339 to 568 s each on 16 vCPUs (AMD EPYC, Intel Xeon).", "PBEsol single point, in our DFT code, in which at least one calculation stopped for want of memory: 655 s on 16 vCPUs (Intel Xeon).", "PBEsol single point, in our DFT code (75 atoms): 323 s on 32 vCPUs (Intel Xeon).", "PBEsol single point, in our DFT code (146 atoms): 41 s on one H100.", "RPBE single point, in our DFT code (146 atoms): 44 s on one H100.", "PBEsol single point of a strained bulk crystal, in our DFT code (2 atoms): 19 s on 16 vCPUs (AMD EPYC).", "RPBE single point of a strained bulk crystal, in our DFT code (2 atoms): 57 s on 16 vCPUs (Intel Xeon).", "r²SCAN transmission in our DFT code, 4 runs (291 atoms): 173 to 802 s each on one H100.", "PBEsol transmission in our DFT code (291 atoms): 358 s on one H100.", "LDA transmission in our DFT code (291 atoms): 396 s on one H100."]}